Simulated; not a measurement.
{"step": "Ti(CH3CH(CH3)O)2* + H* → Ti(CH3CH(CH3)O)* + CH3CH(CH3)OH*", "face": "C49-TiSi₂(021)", "about": "Part of a network of reactions for the thermal atomic layer deposition of TiSi2 on itself. The slab was cut from the crystal at rev-vdW-DF2's lattice (a = 3.537, b = 13.585, c = 3.572 Å), and is 8.6 Å thick, with its lowest 56% of atoms held and Si outermost. In rev-vdW-DF2 it had the lowest surface energy, by only 0.1%, of 34 endings of 9 low-index faces that aren't polar, each in its smallest cell, at chemical potentials midway between those of the film's equilibria with its two neighbouring solids. In rev-vdW-DF2's tests of this slab with Cl, CO and an adatom, a finer k-mesh than the energies' moved an energy of adsorption by up to 0.010 eV (0.7%), a wider cell (where the site was the same) by 0.01 eV (0.8%), and more held layers by 0.04 eV (3.3%), where the percentages are of those energies' mean size. By rev-vdW-DF2's static energies this ending would take up more Si even at the film's Si-poor limit, so a lone fragment here binds to a face that would probably be partly covered. The solid TiSi2 of a cycle's reactions is the usual form, against which this one's static energy is -0.015 eV an atom in rev-vdW-DF2. The film is taken to be this form of the crystal, though it may grow in another, or be amorphous.", "method": "Plane-wave PAW DFT in our DFT code. rev-vdW-DF2 made the structures and vibrations, from starts that learned potentials proposed, and r²SCAN+rVV10, optB88-vdW and RPBE are single points on those structures. optB88-vdW is close kin to rev-vdW-DF2, so their agreement shows little, and RPBE has no dispersion, so it binds large fragments too weakly. A star marks what is adsorbed. Each fragment is alone in its cell on a clean face, where a film that grows is crowded and rough. Energies are electronic, with no zero-point energy unless they say so. The slab is Ti30Si60, with its lowest 50 atoms held, in a cell of 1.36 nm² by 27.5 Å, with a dipole correction. Its k-mesh is 2×2 shifted for structures and 3×3 for energies, which are extrapolated from a Gaussian smearing of 0.2 eV. Each energy had a search for lower electronic states. rev-vdW-DF2's also tested for a magnet, and the other methods have spin only where it found one. Wavenumbers are with the slab held still, so by the reduced mass the stretch of a bond to one of its atoms is too low, by up to about half where that atom is much the lighter. Reactants and products are each at their lowest found, and apart, from runs that aren't among those timed here. Atoms count as bonded within 1.22 times the sum of their covalent radii plus 0.1 Å, and hollows of different stacking aren't told apart.", "search": "The learned potential PET-MAD began 18 scans and 40 guesses with the bonds half made, and refined the lowest. Another learned potential climbed from 32 copies of the lowest tops. DFT tried 2 of the lowest paths, and a lower one may exist. Moves between sites and conformers are taken to be faster than the step. One calculator jumped between all these structures, which is the likely cause of any warning on its trajectory's energy.", "known_errors": ["Against 15 barriers of small molecules on Ru, Rh, Ir and NiAl, derived from measurements (three are those of functionals that match molecular beams, one of them RPBE), the mean absolute error was 0.41 eV (46% of the mean size) in rev-vdW-DF2, 0.50 (55%) in r²SCAN+rVV10, 0.35 (39%) in optB88-vdW and 0.16 (18%) in RPBE. On average rev-vdW-DF2 put the 7 from the gas 0.56 eV (77%) too low, the 5 splittings on the surface 0.29 eV (31%) too low and the 3 recombinations 0.28 eV (22%) too high. In rev-vdW-DF2, 29 differences between them of over 0.2 eV (0.87 on average) were 58% off, and 86% had the right sign. So rev-vdW-DF2 missed our pass mark (0.2 eV and 25%, with differences under 50% off and 85% right in sign). RPBE met it. Trends between faces are barely tested. No measured case had a halogen, a precursor or a large ligand, or was on Mo or a silicide.", "In all 26 whole reactions that were checked against tabulated enthalpies (of metal halides, carbonyls and RuO₄), all four methods put the way from the gaseous precursor to the film too far uphill, by a mean 1.6 to 1.9 eV a molecule (47% to 57% of the mean size). Their spread doesn't show this error, and how it's shared among the steps is unknown.", "A random 162 steps were searched again on PET-MAD alone, about three times as hard and from another seed. In rev-vdW-DF2 its top was over 0.1 eV lower (about 14% of a typical barrier) in 24, and that much higher in 11. Only 10 of the lower ones were converged saddles that lead to the products, and those were at most 0.5 eV lower.", "As a test of the program alone, VASP made r²SCAN+rVV10 single points on the same structures for 1099 steps of smaller fragments without spin. Its barriers differed from our DFT code's by a mean 0.004 eV (0.6% of their mean size), and by at most 0.03."], "outcome": "On the lowest proposed path DFT couldn't converge this step's saddle, so the barrier is only an estimate, which may be too high or too low. The top is no stationary point: DFT relaxed it with its reacting coordinates held where PET-MAD's path was highest, and with springs on any other bond within the adsorbate that was about to part. Its distances from the slab were held too, as a first relaxation slid away from that point or was otherwise unsound. ", "reaction_energy_eV": {"rev-vdW-DF2": 1.23, "r²SCAN+rVV10": 1.3, "optB88-vdW": 1.36, "RPBE": 0.54, "range": "0.82 eV, 74% of their mean size (0.13 eV without RPBE)", "signs": "agree"}, "in_rev-vdW-DF2": {"apart": {"Ti(CH3CH(CH3)O)2*": "Ti to 3 Si and 3 Ti; O to 1 Ti", "H*": "H to 1 Si", "Ti(CH3CH(CH3)O)*": "Ti to 4 Si and 2 Ti", "CH3CH(CH3)OH*": "O to 1 Si"}, "at_the_top": {"bonds_to_the_slab_Å": {"Ti1–Si(s)": [2.48, 2.51, 2.67, 2.89], "Ti1–Ti(s)": [2.83, 2.93]}, "own_bonds_Å": {"C2–C6": 1.52, "C6–C8": 1.52, "C6–O12": 1.46, "C13–C17": 1.52, "C17–C19": 1.52, "Ti1–O23": 1.79, "C17–O23": 1.42}, "bader_charge_e": 0.73, "bader_charges_e": {"Ti1": 1.32, "C2": 0.03, "C6": 0.46, "C8": 0.01, "O12": -1.09, "C13": 0.02, "C17": 0.53, "C19": 0.02, "O23": -1.11}, "work_function_eV": {"clean": 4.95, "with_it": 4.06}, "d_band_centre_of_the_bonded_atoms_when_clean_eV": 1.01, "largest_move_of_a_slab_atom_Å": 0.17, "wavenumbers_cm-1": "38i 35 41 50 56 58 63 78 93 107 116 171 199 205 236 237 259 268 276 349 353 411 431 466 468 569 783 839 896 901 905 912 925 988 1053 1095 1111 1114 1146 1147 1218 1306 1312 1316 1339 1342 1358 1359 1371 1424 1425 1428 1433 1436 1447 1450 1451 2876 2893 2934 2938 2939 2943 3003 3004 3010 3010 3013 3016 3019 3022 3528"}}, "doubts": ["Some of these results are doubtful; see the notes after them."], "notes_on_the_results": {"doubts": ["Ti(CH3CH(CH3)O)2* moves an atom of the slab by 1.24 Å, so it doesn't simply lie on the face as that was cut."]}, "run_times": ["a search for a fragment's poses with the learned potential PET-MAD (113 atoms): 1,363 s on 16 vCPUs (Intel Xeon).", "a search for a step's saddles with the learned potential PET-MAD (114 atoms): 2,905 s on 16 vCPUs (AMD EPYC).", "rev-vdW-DF2 search for a saddle and its ends in our DFT code, with the learned potential PET-MAD choosing the steps (114 atoms): 2,738 s on 16 vCPUs (AMD EPYC).", "rev-vdW-DF2 relaxation of a slab in our DFT code (90 atoms): 52 s on 16 vCPUs (Intel Xeon).", "rev-vdW-DF2 single point on a slab in our DFT code, with a search for lower electronic states, 3 runs (90 to 114 atoms): 22 to 1,558 s each on 16 vCPUs (AMD EPYC, Intel Xeon).", "r²SCAN+rVV10 single point on a slab in our DFT code, with a search for lower electronic states, 2 runs (90 to 114 atoms): 124 to 374 s each on 16 vCPUs (AMD EPYC, Intel Xeon).", "optB88-vdW single point on a slab in our DFT code, with a search for lower electronic states, 2 runs (90 to 114 atoms): 68 to 96 s each on 16 vCPUs (Intel Xeon).", "RPBE single point on a slab in our DFT code, with a search for lower electronic states, 2 runs (90 to 114 atoms): 38 to 158 s each on 16 vCPUs (AMD EPYC, Intel Xeon).", "searches for saddles and their ends with a learned potential, and not DFT (114 atoms): 30 s on one shared H100.", "rev-vdW-DF2 relaxation of a held top in our DFT code, with the learned potential PET-MAD choosing the steps (114 atoms): 122 s on 16 vCPUs (AMD EPYC).", "rev-vdW-DF2 force constants of an adsorbate by finite differences in our DFT code, 4 runs (114 atoms): 628 to 2,012 s each on 16 vCPUs (AMD EPYC, Intel Xeon)."]}